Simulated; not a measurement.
{"formula": "ZrO2", "space_group": "Pca2_1", "property": "a dopant's or impurity's charge states, levels and formation energy", "of": {"defect": "interstitial Ni"}, "series": ["Guests between the atoms in ZrO2 (Pca2_1)", "Ni between the atoms in different crystals"], "results": {"r²SCAN": {"method": {"name": "r²SCAN supercell at one k-point, searched from several starting structures in PBEsol, corrected for its size, and set against HSE06's band edges, with the energies of the states that are stable or nearly so from a larger supercell of 192 atoms", "program": "VASP 6.6.1 for the supercells and the alignment of the band edges, and our DFT code for the host's permittivities, gap in HSE06 and competing phases, with our own scripts for the search, the relaxations and the size correction", "known_error": "As it's run here, against 10 measured levels of interstitials (all in Si or Ge), this method was 0.08 eV off on average, or 7% of the gap (18% at worst), where guessing mid-gap is 27% off. Any that it didn't find in the gap (2) count as at its edge. That passed our mark. The tests of the method as it's run here weren't blind: the calculation, and our rules for which values count, were refined after results on those cases had been seen, though nothing was fitted to them. Formation energies were checked only for 8 interstitial 3d metals in Si, and were 0.43 eV (16%) from measured ones on average, and mostly too low.", "formation_energies": "They are VASP's, all lowered by 0.07 eV, which is our DFT code's difference from it on single points at a charge of +1, each with its own elements. That is because VASP's PAW files here are lighter. At a charge of +4 the shifted energy still lies about 0.17 eV above our DFT code's."}, "values": {"host_band_gap_in_HSE06_eV": 5.5, "stable_charges": [4, 3, 2, 1, 0, -2], "further_charges_may_be_stable": true, "transition_levels": [{"charges": "+4/+3", "above_valence_band_eV": 0.82, "below_conduction_band_eV": 4.68}, {"charges": "+3/+2", "above_valence_band_eV": 1.22, "below_conduction_band_eV": 4.28}, {"charges": "+2/+1", "above_valence_band_eV": 2.52, "below_conduction_band_eV": 2.98}, {"charges": "+1/0", "above_valence_band_eV": 3.79, "below_conduction_band_eV": 1.7}, {"charges": "0/-2", "above_valence_band_eV": 4.6, "below_conduction_band_eV": 0.9}], "formation_energy_with_fermi_level_at_valence_band_top_eV": {"+4": -4.74, "+3": -3.92, "+2": -2.71, "+1": -0.18, "0": 3.61, "-1": 8.49, "-2": 12.81}, "formation_energy_with_fermi_level_in_mid_gap_eV": 2.56, "growth_for_these_energies": {"favours_the_defect": "most", "chemical_potentials_from_elements_at_0_K_eV": {"Ni": 0.0}, "in_equilibrium_with": ["elemental Ni"]}, "unpaired_electrons": {"+4": 0, "+3": 1, "+2": 2, "+1": 1, "0": 0, "-2": 0}, "capture_of_a_carrier": {"charge_before": 2, "captures": "electron", "zero_phonon_line_eV": 2.98, "relaxation_energy_eV": 1.65, "mean_phonon_energy_meV": 44, "huang_rhys_factor": 37.3, "classical_barrier_to_nonradiative_capture_eV": 0.27, "emission_peak_if_radiative_eV": 1.33, "emission_width_at_300_K_eV": 0.76}}, "bader_charges": {"method": "Bader's partition of r²SCAN's density in our DFT code, on VASP's structures and spins, in units of e. They are usually much smaller than formal charges.", "by_the_cell's_charge": {"+4": {"guest": 1.45, "nearest_neighbours": [{"element": "O", "count": 6, "mean_charge": -1.18, "in_the_perfect_crystal": -1.35}]}, "+3": {"guest": 1.3, "nearest_neighbours": [{"element": "O", "count": 6, "mean_charge": -1.25, "in_the_perfect_crystal": -1.35}]}, "+2": {"guest": 1.15, "nearest_neighbours": [{"element": "O", "count": 6, "mean_charge": -1.32, "in_the_perfect_crystal": -1.35}]}, "+1": {"guest": 0.72, "nearest_neighbours": [{"element": "O", "count": 5, "mean_charge": -1.33, "in_the_perfect_crystal": -1.35}]}, "0": {"guest": 0.34, "nearest_neighbours": [{"element": "O", "count": 4, "mean_charge": -1.33, "in_the_perfect_crystal": -1.35}]}, "−2": {"guest": -0.23, "nearest_neighbours": [{"element": "Zr", "count": 1, "mean_charge": 2.43, "in_the_perfect_crystal": 2.69}, {"element": "O", "count": 3, "mean_charge": -1.33, "in_the_perfect_crystal": -1.34}]}}}, "second_code": {"method": "Our DFT code repeated the stable states in r²SCAN as single points on VASP's structures and spins, with its own PAW files and its own energies of the elements. It then searched each for a lower electronic state, with the spin free and the atoms held. The structures, the band edges, any change in a larger supercell and any hydrogen-like estimate are taken from the first calculation, so those aren't checked.", "levels_above_valence_band": {"(+4/+3)": {"VASP_eV": 0.82, "dft_eV": 0.87, "difference_as_percent_of_the_gap": 0.9}, "(+3/+2)": {"VASP_eV": 1.22, "dft_eV": 1.25, "difference_as_percent_of_the_gap": 0.7}, "(+2/+1)": {"VASP_eV": 2.52, "dft_eV": 2.6, "difference_as_percent_of_the_gap": 1.5}, "(+1/0)": {"VASP_eV": 3.79, "dft_eV": 3.85, "difference_as_percent_of_the_gap": 1.0}, "(0/−2)": {"VASP_eV": 4.6, "dft_eV": 4.6, "difference_as_percent_of_the_gap": 0.0}}, "formation_energy_from_the_elements_in_mid_gap": {"VASP_eV": 2.63, "dft_eV": 2.56, "difference_as_percent": -2.7}, "search_by_charge": {"+4": "It found no state more than 0.05 eV lower.", "+3": "It found no state more than 0.05 eV lower.", "+2": "It found no state more than 0.05 eV lower.", "+1": "It found no state more than 0.05 eV lower.", "0": "It found no state more than 0.05 eV lower.", "−2": "It found no state more than 0.05 eV lower."}}, "g0w0": {"method": "Our DFT code ran G₀W₀ from r²SCAN, without spin–orbit coupling, on the host's own cell, with a k-mesh of 3×3×3, and on the defect's closed shells, with the supercell's 96 sites and one k-point. A closed shell's quasiparticle gives the level with the atoms held, and our own code corrects that for the cell's size, taking its charge as a point. VASP's energy of the relaxation that follows is added where an electron leaves, and subtracted where one arrives. A level that takes several electrons at once is the mean of its steps. These levels weren't converged in the cell's size or checked against measurements, and a d or f level can depend strongly on the functional from which G₀W₀ starts.", "host's_gap_eV": 5.74, "levels": {"(+4/+3)": {"r²SCAN's_level_as_percent_of_HSE06's_gap": 15, "G₀W₀'s_level_above_its_valence_band_eV": 0.78, "as_percent_of_its_gap": 14, "steps": [{"from_charge": 4, "to_charge": 3, "G₀W₀'s_level_with_the_atoms_held_eV": 2.04, "r²SCAN's_relaxation_energy_eV": 1.05, "change_in_a_larger_supercell_eV": -0.21}]}, "(+1/0)": {"r²SCAN's_level_as_percent_of_HSE06's_gap": 69, "G₀W₀'s_level_above_its_valence_band_eV": 3.93, "as_percent_of_its_gap": 68, "steps": [{"from_charge": 0, "to_charge": 1, "G₀W₀'s_level_with_the_atoms_held_eV": 2.67, "r²SCAN's_relaxation_energy_eV": 1.27, "change_in_a_larger_supercell_eV": -0.02}]}, "(0/−2)": {"r²SCAN's_level_as_percent_of_HSE06's_gap": 84, "G₀W₀'s_level_above_its_valence_band_eV": 4.79, "as_percent_of_its_gap": 83, "steps": [{"from_charge": 0, "to_charge": -1, "G₀W₀'s_level_with_the_atoms_held_eV": 5.64, "r²SCAN's_relaxation_energy_eV": 0.47}, {"from_charge": -2, "to_charge": -1, "G₀W₀'s_level_with_the_atoms_held_eV": 3.5, "r²SCAN's_relaxation_energy_eV": 0.91}]}}}}, "HSE06": {"method": {"name": "HSE06 supercell at one k-point, with the atoms relaxed from where r²SCAN left them after a search in PBEsol, and also from where the other hybrid did, and corrected for its size, with r²SCAN's changes of energy in a larger supercell of 192 atoms", "program": "Our DFT code, after the semilocal runs in VASP 6.6.1, with our own scripts for the search, the relaxations and the size correction", "known_error": "As it's run here, against 9 measured levels of interstitials (all in Si or Ge), this method was 0.13 eV off on average, or 12% of the gap (28% at worst), where guessing mid-gap is 26% off. Any that it didn't find in the gap (2) count as at its edge. That missed our pass mark, since it lacked over a fifth of the levels. It gave no value for 1 more. The tests of the method as it's run here weren't blind: the calculation, and our rules for which values count, were refined after results on those cases had been seen, though nothing was fitted to them."}, "values": {"host_band_gap_eV": 5.53, "stable_charges": [4, 3, 2, 1, 0, -2], "further_charges_may_be_stable": true, "transition_levels": [{"charges": "+4/+3", "above_valence_band_eV": 0.61, "below_conduction_band_eV": 4.92}, {"charges": "+3/+2", "above_valence_band_eV": 0.85, "below_conduction_band_eV": 4.68}, {"charges": "+2/+1", "above_valence_band_eV": 2.87, "below_conduction_band_eV": 2.66}, {"charges": "+1/0", "above_valence_band_eV": 4.33, "below_conduction_band_eV": 1.19}, {"charges": "0/-2", "above_valence_band_eV": 4.72, "below_conduction_band_eV": 0.81}], "capture_of_a_carrier": {"charge_before": 1, "captures": "hole", "zero_phonon_line_eV": 2.87, "relaxation_energy_eV": 1.36, "mean_phonon_energy_meV": 55, "huang_rhys_factor": 24.7, "classical_barrier_to_nonradiative_capture_eV": 0.42, "emission_peak_if_radiative_eV": 1.51, "emission_width_at_300_K_eV": 0.73}}}, "DD-RSH-CAM": {"method": {"name": "DD-RSH-CAM supercell at one k-point, with the atoms relaxed from where r²SCAN left them after a search in PBEsol, and also from where the other hybrid did, and corrected for its size, with r²SCAN's changes of energy in a larger supercell of 192 atoms", "program": "Our DFT code, after the semilocal runs in VASP 6.6.1, with our own scripts for the search, the relaxations and the size correction", "known_error": "As it's run here, against 9 measured levels of interstitials (all in Si or Ge), this method was 0.23 eV off on average, or 20% of the gap (54% at worst), and mostly too high, where guessing mid-gap is 26% off. Any that it didn't find in the gap (2) count as at its edge. That missed our pass mark, since it lacked over a fifth of the levels. It gave no value for 1 more. The tests of the method as it's run here weren't blind: the calculation, and our rules for which values count, were refined after results on those cases had been seen, though nothing was fitted to them."}, "values": {"host_band_gap_eV": 6.48, "stable_charges": [4, 3, 2, 1, -1, -2], "further_charges_may_be_stable": true, "transition_levels": [{"charges": "+4/+3", "above_valence_band_eV": 0.51, "below_conduction_band_eV": 5.97}, {"charges": "+3/+2", "above_valence_band_eV": 0.68, "below_conduction_band_eV": 5.8}, {"charges": "+2/+1", "above_valence_band_eV": 4.73, "below_conduction_band_eV": 1.75}, {"charges": "+1/-1", "above_valence_band_eV": 5.45, "below_conduction_band_eV": 1.02}, {"charges": "-1/-2", "above_valence_band_eV": 5.86, "below_conduction_band_eV": 0.61}], "capture_of_a_carrier": {"charge_before": 1, "captures": "hole", "zero_phonon_line_eV": 4.73, "relaxation_energy_eV": 1.71, "mean_phonon_energy_meV": 55, "huang_rhys_factor": 31.2, "classical_barrier_to_nonradiative_capture_eV": 1.33, "emission_peak_if_radiative_eV": 3.02, "emission_width_at_300_K_eV": 0.81}}}}, "agreement": "The functionals r²SCAN, HSE06 and DD-RSH-CAM agree that this defect can turn positive (a donor level) or negative (an acceptor level), but not on its charges: in r²SCAN and HSE06 it is stable at a charge of +4, +3, +2, +1, 0 and −2; in DD-RSH-CAM at +4, +3, +2, +1, −1 and −2. A level counts here however deep it is, and needn't dope the crystal. Further charges may be stable in each. Of the levels that can be compared, (+2/+1) differs most: r²SCAN, HSE06 and DD-RSH-CAM put it 46%, 52% and 73% of the way up their gaps, and differ by 27% of the gap. These results aren't independent: the hybrids start from r²SCAN's structures and spins, or from each other's, and try no other charge, and r²SCAN takes HSE06's band edges.", "formation_energy_from_the_elements_in_mid_gap": {"about": "The guest comes from its element at 0 K, and any atom that it replaces returns to its own, so no compound limits their chemical potentials. The Fermi level is in the middle of HSE06's gap, and each method has its own lowest charge there. The elements have r²SCAN's structures and magnetic orders in each method, but for weak moments and moves worth under 0.05 eV, and any change that r²SCAN found in a larger supercell is added in each. Unless it's noted otherwise, the r²SCAN and rev-vdW-DF2 values are VASP's, shifted by our DFT code's difference from it on single points in r²SCAN. The HSE06 value comes from the same code and supercells as its levels, with no dispersion forces. The rev-vdW-DF2 value comes from single points in VASP on r²SCAN's structures and spins, at each charge within 0.5 eV of the lowest in r²SCAN. HSE06's and rev-vdW-DF2's formation energies haven't been checked against measurements. The charge in mid-gap is +1 in r²SCAN, +2 in HSE06, +1 in rev-vdW-DF2. HSE06's value rests on elemental Ni, and a hybrid is poorly suited to a magnetic metal.", "r²SCAN": {"program": "VASP, shifted towards our DFT code", "charge": 1, "energy_eV": 2.56}, "HSE06": {"program": "our DFT code", "charge": 2, "energy_eV": 1.89, "by_charge_with_fermi_level_at_valence_band_top_eV": {"+4": -5.09, "+3": -4.48, "+2": -3.64, "+1": -0.77, "0": 3.56, "−2": 13.0}}, "rev-vdW-DF2": {"program": "VASP, shifted towards our DFT code", "charge": 1, "energy_eV": 2.81}, "agreement": {"on_the_sign": "they agree", "spread_eV": 0.92, "spread_as_percent_of_the_mean_size": 38}}, "explaining_quantities": {"about": "These are for the first supercell, and the charges that came out stable, except those whose energy is only an estimate. Each functional relaxes from the last one's structure, and stops once it's predicted to gain under 8 meV more (16 in r²SCAN, after its first step), so distances may be a few hundredths of an Å off its own minimum, or still the last one's. One k-point can split bonds that should be equal, by as much as 6% for a soft centre in a narrow gap, and so a splitting of that size doesn't show a real distortion. A guest's move off its site may be false too. Orbitals are Kohn–Sham ones at the supercell's one k-point, which misses the band edges, and count from that functional's own valence-band top with no correction for the cell's charge, so they aren't transition levels. The nearest atoms needn't all be bonded.", "host_band_edges_on_r²SCAN's_structure_with_the_mean_potentials_aligned": {"r²SCAN": {"valence_band_top_eV": 0.0, "conduction_band_bottom_eV": 4.39}, "HSE06": {"valence_band_top_eV": -0.73, "conduction_band_bottom_eV": 4.77}}, "host_static_permittivity_in_r²SCAN_principal_values": [21.9, 27.6, 28.1], "r²SCAN": {"moments_and_shares": "within VASP's atomic spheres", "by_charge": {"+4": {"nearest_atoms_Å": {"O": [1.83, 1.85, 1.87, 1.88, 1.88, 1.92]}, "largest_move_of_a_host_atom_Å": 0.82, "the_cell's_moment_μB": 0, "highest_filled_orbital": {"eV": -0.01, "percent_on_the_guest": 1}, "lowest_empty_orbital": {"eV": 1.28, "percent_on_the_guest": 53}}, "+3": {"nearest_atoms_Å": {"O": [1.82, 1.85, 1.88, 1.92, 2.11, 2.13]}, "largest_move_of_a_host_atom_Å": 0.52, "the_cell's_moment_μB": 1, "moment_on_the_guest_μB": 0.76, "highest_filled_orbital": {"eV": 0.17, "percent_on_the_guest": 38}, "lowest_empty_orbital": {"eV": 1.36, "percent_on_the_guest": 52}}, "+2": {"nearest_atoms_Å": {"O": [1.91, 1.96, 2.0, 2.03, 2.07, 2.15]}, "largest_move_of_a_host_atom_Å": 0.49, "the_cell's_moment_μB": 2, "moment_on_the_guest_μB": 1.5, "highest_filled_orbital": {"eV": 0.58, "percent_on_the_guest": 44}, "lowest_empty_orbital": {"eV": 2.92, "percent_on_the_guest": 77}}, "+1": {"no_atom_moved_in_this_functional": true, "nearest_atoms_Å": {"O": [1.89, 1.92, 2.01, 2.02, 2.16]}, "largest_move_of_a_host_atom_Å": 0.22, "the_cell's_moment_μB": 1, "moment_on_the_guest_μB": 0.86, "highest_filled_orbital": {"eV": 1.69, "percent_on_the_guest": 74}, "lowest_empty_orbital": {"eV": 3.71, "percent_on_the_guest": 67}}, "0": {"no_atom_moved_in_this_functional": true, "nearest_atoms_Å": {"O": [1.83, 1.92, 2.06, 2.14]}, "largest_move_of_a_host_atom_Å": 0.27, "the_cell's_moment_μB": 0, "highest_filled_orbital": {"eV": 2.3, "percent_on_the_guest": 73}, "lowest_empty_orbital": {"eV": 4.35, "percent_on_the_guest": 4}}, "-2": {"nearest_atoms_Å": {"O": [1.99, 2.0, 2.0], "Zr": [2.36]}, "largest_move_of_a_host_atom_Å": 0.77, "the_cell's_moment_μB": 0, "highest_filled_orbital": {"eV": 2.9, "percent_on_the_guest": 34}, "lowest_empty_orbital": {"eV": 4.42, "percent_on_the_guest": 4}}}}, "HSE06": {"moments_and_shares": "Hirshfeld's and Voronoi's, in our DFT code", "by_charge": {"+4": {"nearest_atoms_Å": {"O": [1.82, 1.83, 1.85, 1.86, 1.87, 1.88]}, "largest_move_of_a_host_atom_Å": 0.86, "the_cell's_moment_μB": 0, "highest_filled_orbital": {"eV": -0.08, "percent_on_the_guest": 0}, "lowest_empty_orbital": {"eV": 2.8, "percent_on_the_guest": 49}}, "+3": {"nearest_atoms_Å": {"O": [1.8, 1.83, 1.86, 1.9, 2.09, 2.1]}, "largest_move_of_a_host_atom_Å": 0.53, "the_cell's_moment_μB": 1, "moment_on_the_guest_μB": 0.8, "highest_filled_orbital": {"eV": -0.07, "percent_on_the_guest": 10}, "lowest_empty_orbital": {"eV": 2.82, "percent_on_the_guest": 49}}, "+2": {"nearest_atoms_Å": {"O": [1.91, 1.97, 2.01, 2.03, 2.07, 2.12]}, "largest_move_of_a_host_atom_Å": 0.51, "the_cell's_moment_μB": 2, "moment_on_the_guest_μB": 1.59, "highest_filled_orbital": {"eV": 0.24, "percent_on_the_guest": 24}, "lowest_empty_orbital": {"eV": 4.97, "percent_on_the_guest": 67}}, "+1": {"nearest_atoms_Å": {"O": [1.92, 1.94, 2.02, 2.04, 2.18]}, "largest_move_of_a_host_atom_Å": 0.22, "the_cell's_moment_μB": 1, "moment_on_the_guest_μB": 0.9, "highest_filled_orbital": {"eV": 1.54, "percent_on_the_guest": 66}, "lowest_empty_orbital": {"eV": 5.37, "percent_on_the_guest": 11}}, "0": {"nearest_atoms_Å": {"O": [1.83, 1.93, 2.1, 2.19]}, "largest_move_of_a_host_atom_Å": 0.23, "the_cell's_moment_μB": 0, "highest_filled_orbital": {"eV": 2.47, "percent_on_the_guest": 59}, "lowest_empty_orbital": {"eV": 5.45, "percent_on_the_guest": 4}}, "-2": {"nearest_atoms_Å": {"O": [1.98, 1.99, 2.02], "Zr": [2.37]}, "largest_move_of_a_host_atom_Å": 0.76, "the_cell's_moment_μB": 0, "highest_filled_orbital": {"eV": 3.41, "percent_on_the_guest": 27}, "lowest_empty_orbital": {"eV": 5.56, "percent_on_the_guest": 3}}}}, "DD-RSH-CAM": {"moments_and_shares": "Hirshfeld's and Voronoi's, in our DFT code", "by_charge": {"+4": {"nearest_atoms_Å": {"O": [1.83, 1.84, 1.86, 1.87, 1.88, 1.89]}, "largest_move_of_a_host_atom_Å": 0.81, "the_cell's_moment_μB": 0, "moment_on_the_guest_μB": 0.85, "highest_filled_orbital": {"eV": -0.05, "percent_on_the_guest": 0}, "lowest_empty_orbital": {"eV": 2.78, "percent_on_the_guest": 27}}, "+3": {"nearest_atoms_Å": {"O": [1.81, 1.85, 1.86, 1.89, 2.06, 2.1]}, "largest_move_of_a_host_atom_Å": 0.53, "the_cell's_moment_μB": 1, "moment_on_the_guest_μB": 1.09, "highest_filled_orbital": {"eV": -0.09, "percent_on_the_guest": 0}, "lowest_empty_orbital": {"eV": 3.48, "percent_on_the_guest": 44}}, "+2": {"nearest_atoms_Å": {"O": [1.93, 1.99, 2.01, 2.03, 2.05, 2.06]}, "largest_move_of_a_host_atom_Å": 0.55, "the_cell's_moment_μB": 2, "moment_on_the_guest_μB": 1.74, "highest_filled_orbital": {"eV": -0.03, "percent_on_the_guest": 7}, "lowest_empty_orbital": {"eV": 6.51, "percent_on_the_guest": 0}}, "+1": {"nearest_atoms_Å": {"O": [1.94, 1.95, 2.03, 2.04, 2.21]}, "largest_move_of_a_host_atom_Å": 0.23, "the_cell's_moment_μB": 1, "moment_on_the_guest_μB": 0.98, "highest_filled_orbital": {"eV": 1.49, "percent_on_the_guest": 67}, "lowest_empty_orbital": {"eV": 6.35, "percent_on_the_guest": 6}}, "-1": {"nearest_atoms_Å": {"O": [1.98, 2.07, 2.12, 2.15]}, "largest_move_of_a_host_atom_Å": 0.55, "the_cell's_moment_μB": 1, "moment_on_the_guest_μB": 0.96, "highest_filled_orbital": {"eV": 4.07, "percent_on_the_guest": 21}, "lowest_empty_orbital": {"eV": 6.38, "percent_on_the_guest": 5}}, "-2": {"nearest_atoms_Å": {"O": [1.96, 1.97, 2.06], "Zr": [2.44]}, "largest_move_of_a_host_atom_Å": 0.72, "the_cell's_moment_μB": 0, "moment_on_the_guest_μB": 0.8, "highest_filled_orbital": {"eV": 4.25, "percent_on_the_guest": 24}, "lowest_empty_orbital": {"eV": 6.49, "percent_on_the_guest": 2}}}}}, "structure": {"host": {"relaxed_in": "r²SCAN", "relaxed_by": "our DFT code", "cell": {"a": 5.286, "b": 5.072, "c": 5.097}, "sites": [["Zr", "4a", 0.0306, 0.2335, 0], ["O", "4a", 0.1342, 0.4323, 0.3583], ["O", "4a", 0.2294, 0.9637, 0.7512]], "starting_structure": "a calculated one from the Materials Project"}, "defect_in_r²SCAN": {"supercell_vectors_Å": [[10.572, 0.0, 0.0], [5.286, -10.144, 0.0], [5.286, 0.0, -10.195]], "the_16_nearest_atoms_from_the_guest_by_charge_Å": {"+4": [["O", -1.3, 0.84, -0.98], ["O", 0.45, -1.14, -1.38], ["O", 1.12, -1.13, 0.99], ["O", -0.01, 1.32, 1.34], ["O", -1.28, -1.1, 0.83], ["O", 1.21, 1.26, -0.79], ["Zr", 2.6, -0.27, -0.23], ["Zr", -0.53, 2.69, -0.27], ["Zr", -0.78, -0.06, 2.69], ["Zr", -0.5, -2.79, -0.25], ["Zr", -0.87, -0.28, -2.88], ["O", -2.11, -1.61, -1.49], ["Zr", -3.14, -0.23, -0.16], ["O", -2.57, 0.78, 1.7], ["O", 2.88, 0.84, 1.54], ["O", 0.08, 1.41, -3.51]], "+3": [["O", -1.26, 0.87, -0.99], ["O", 1.09, -1.12, 0.99], ["O", 0.52, -1.13, -1.41], ["O", 0.05, 1.35, 1.36], ["O", -1.43, -1.26, 0.91], ["O", 1.33, 1.41, -0.88], ["Zr", 2.57, -0.2, -0.27], ["Zr", -0.77, -0.11, 2.6], ["Zr", -0.43, 2.7, -0.29], ["Zr", -0.45, -2.74, -0.24], ["O", -2.05, -1.56, -1.52], ["Zr", -0.8, -0.25, -2.89], ["Zr", -3.1, -0.22, -0.19], ["O", -2.54, 0.8, 1.67], ["O", 2.89, 0.84, 1.54], ["O", 0.13, 1.44, -3.52]], "+2": [["O", -1.32, -0.88, -1.06], ["O", 1.1, 1.26, 1.02], ["O", 0.59, 1.23, -1.46], ["O", 0.09, -1.39, 1.48], ["O", 1.32, -1.34, -0.86], ["O", -1.43, 1.31, 0.93], ["Zr", 2.54, 0.29, -0.23], ["Zr", -0.73, 0.16, 2.57], ["Zr", -0.44, -2.63, -0.27], ["Zr", -0.39, 2.75, -0.22], ["Zr", -0.77, 0.28, -2.86], ["O", -2.01, 1.6, -1.5], ["Zr", -3.06, 0.24, -0.2], ["O", -2.51, -0.78, 1.65], ["O", 2.88, -0.78, 1.57], ["O", 0.15, -1.41, -3.51]], "+1": [["O", 1.37, 0.8, -1.04], ["O", -0.86, -1.34, 1.07], ["O", -0.08, 1.3, 1.53], ["O", -0.6, -1.28, -1.44], ["O", -1.38, 1.4, -0.9], ["Zr", -2.43, -0.33, -0.21], ["Zr", 0.45, 2.54, -0.25], ["Zr", 0.83, -0.39, 2.43], ["Zr", 0.46, -2.74, -0.18], ["O", 1.85, -1.79, 1.12], ["Zr", 0.79, -0.35, -2.83], ["O", 2.01, -1.67, -1.47], ["O", 2.55, 0.64, 1.63], ["Zr", 3.09, -0.34, -0.19], ["O", -2.81, 0.66, 1.62], ["O", -0.13, 1.34, -3.49]], "0": [["O", 1.29, 0.9, -0.93], ["O", -0.92, -1.2, 1.19], ["O", -0.79, -1.32, -1.38], ["O", -1.45, 1.42, -0.7], ["O", -0.21, 1.56, 1.95], ["Zr", -2.5, -0.28, -0.04], ["Zr", 0.32, 2.54, 0.02], ["Zr", 0.68, -0.26, 2.52], ["Zr", 0.33, -2.66, -0.04], ["Zr", 0.65, -0.3, -2.66], ["O", 1.76, -1.75, 1.29], ["O", 1.88, -1.63, -1.33], ["Zr", 2.91, -0.28, -0.02], ["O", 2.43, 0.74, 1.79], ["O", -2.9, 0.74, 1.79], ["O", -0.27, 1.4, -3.32]], "-2": [["O", -0.85, -1.45, -1.07], ["O", 1.47, 0.93, -1.0], ["O", -1.51, 1.24, -0.44], ["Zr", 0.28, 2.32, 0.36], ["Zr", -2.45, -0.49, 0.33], ["O", -1.14, -1.63, 1.6], ["Zr", 0.63, -0.44, -2.44], ["Zr", 2.69, -0.43, 0.31], ["O", -0.29, 1.44, 2.31], ["Zr", 0.52, -0.44, 2.67], ["O", 1.79, -1.82, -1.07], ["Zr", 0.23, -2.76, 0.29], ["O", 1.7, -2.0, 1.6], ["O", 2.35, 0.55, 2.15], ["O", -0.37, 1.22, -3.06], ["O", -2.93, 0.53, 2.14]]}}}, "notes": {"on all the methods": ["Charges from +4 to −2 were calculated, in a supercell of 96 atoms whose images lie 10.6 Å apart. There, at one mean-value k-point, away from Γ, VASP relaxed 135 defect structures with PBEsol, and then, with r²SCAN, the best at each charge that the defect held. A relaxation stops, often at its first step in the second functional, once it is predicted to gain under 4 meV more in the first or 8 meV in the second (16 after its first step), and that gain is counted. One that runs out of steps may have up to 50 meV left. The size correction (after Kumagai and Oba) uses a static permittivity of 22 to 28 by axis. Of the structures in PBEsol, 68 began from random places, at charges of +4, +3, +2, +1, 0, −1 and −2, and one of these came to no usable end. Where PBEsol left other forms near the best there, the lowest few were relaxed in r²SCAN too. Last, ten in PBEsol began from the best structure of a nearby charge. That stage, with its finds carried to nearby charges, lowered the first supercell's own state by 0.07 eV at +2. Since the first supercell's size can decide between close structures, two more of them, at charges of +3 and +2, were relaxed in r²SCAN in a larger one too. No clearly lower state came of that.", "No charge more positive than +4 was calculated, though it may reach one, so a level may be missing, and the formation energy too high.", "Only its likeliest places and some random ones were calculated, so a lower one may have been missed.", "A guest that takes a host atom's site, and leaves that atom between the others, can count as this defect too, but the search often misses such forms. The values aren't compared with those of the two as separate defects, which may cost less.", "Only the nearest neighbours are listed, so longer bonds may be left out.", "Every value leaves out spin–orbit coupling, which in r²SCAN hardly changes the host's gap.", "The host was relaxed with its symmetry kept. On a coarser k-mesh that both codes took, VASP's gap with the supercell's PAW files differs from our DFT code's in HSE06 by +0.004 eV (+0.1%), and in DD-RSH-CAM by +0.013 eV (+0.2%).", "DD-RSH-CAM's share of exact exchange comes from the electronic permittivity in r²SCAN, and wasn't made self-consistent. Fitted to the screening in the random-phase approximation on r²SCAN's bands, its inverse range is 1.49 Å⁻¹.", "The search can still miss a lower structure. In 91 settled defects of a random sample, twelve further random starting structures at each charge that they held lowered the least energy at some Fermi level by over 0.1 eV in 11, in r²SCAN's first supercell. The median of those falls was 0.4 eV (17% of the gap), and the largest 1.9 eV. Counting unstable charges too, 27 of 424 states fell by over 0.1 eV. This record's values include no such further random structures.", "At a charge of +2, the stage with random starts replaced the search's earlier state, for a gain of under 0.5 eV. That earlier state may not have gone on to any larger supercell or hybrid, where it could be the lower. ", "To scale any error here, 0.1 eV is 1.8% of this crystal's gap in HSE06. The tests and other runs of ours that the methods' notes cite mostly used earlier builds of the programs."], "on r²SCAN": ["Aligned by the mean electrostatic potential, HSE06's valence-band top lies 0.73 eV below r²SCAN's, and its conduction-band bottom 0.38 eV above r²SCAN's, whose gap is 4.39 eV with the supercell's settings. Unless it is said below, a deep level stays put while those edges move, so its depth changes by that edge's shift.", "With r²SCAN, VASP also relaxed the states that are stable or nearly so in a larger supercell, of 192 atoms whose images lie 14.4 Å apart, and corrected them likewise. That changed their energies by +0.41 eV at +4, +0.20 eV at +3, +0.08 eV at +2, 0.00 eV at +1, −0.01 eV at 0, −0.01 eV at −1 and −0.02 eV at −2. The results include those changes, while the structures and the relaxation that follows a capture are the first cell's. Any other charge takes the change of the nearest one that was repeated. Counting from the valence-band top, the first cell alone gave (+4/+3) at 1.03 eV; (+3/+2) at 1.33 eV; (+2/+1) at 2.60 eV; (+1/0) at 3.81 eV; (0/−2) at 4.60 eV. A still larger cell might move (+4/+3) and (+3/+2) by up to as much again, either way.", "The level (0/−2) takes more than one electron at once (negative U), and there the charge −1 lies 0.29 eV higher.", "At a charge of +2, with two unpaired electrons and 75% of the atoms' spin on one Ni, it has 6 O at 1.91 to 2.15 Å. At a charge of +1, with one unpaired electron and 75% of the atoms' spin on one Ni, it has 5 O at 1.89 to 2.16 Å. At a charge of +3, with one unpaired electron and 69% of the atoms' spin on one Ni, it has 6 O at 1.82 to 2.13 Å. At a charge of +4, it has 6 O at 1.83 to 1.92 Å, and one O atom has moved 0.8 Å towards it. At a charge of 0, it has 4 O at 1.83 to 2.14 Å.", "At a charge of +2 the defect can capture an electron from the conduction-band bottom, which frees 2.98 eV. The atoms then move, by 4.4 amu^½ Å in mass-weighted distance, and give 1.65 eV to phonons, so the emission peaks at 1.33 eV. Of that relaxation, 0.27 eV is the correction for the cell's size, mostly for the ions' polarisation beyond it. The motion and its forces are only those within the cell. By the forces that set off that motion, the phonons' mean energy is 44 meV, and so the Huang–Rhys factor is 37. That makes the band 0.63 eV wide at half its height in the cold, and 0.76 eV at 300 K. The two states' parabolas cross 0.27 eV up, which is the classical barrier to capture without light. Any error in HSE06's gap passes into these energies. Stiff modes rule the phonons' mean energy, so the Huang–Rhys factor is a lower bound. This isn't the light of a transition within Ni's own d or f shells, which wasn't calculated. The electron is taken from its band's edge, though by this method it first traps itself in this crystal, by perhaps 0.28 eV, which would lower the zero-phonon line by as much. In our tests of an earlier version of this method in GaN, emission peaks were 0.15 to 0.9 eV too low, or 4 to 26% of its gap.", "At a charge of +4 at least one starting structure didn't settle, or moved atoms too far out for this cell, and is left out. Where Ni has a partly filled d or f shell, its levels are less sure, since r²SCAN misplaces such a shell.", "With the Fermi level less than 1.35 eV above the valence-band top its energy is below zero, so it would form until it had pushed the Fermi level back.", "Its structure at a charge of −2 isn't described here, and may differ by bonds that are broken or made. HSE06 often makes so wide a gap too narrow, by a few tenths of an eV or, in the widest, by over 2 eV, so levels may lie further from one edge or both than is given, and one just inside the true gap may be missed. The edges' error also passes into the formation energies of charged states, and of those with a shallow or localised carrier.", "The chemical potentials rest on energies at 0 K in r²SCAN, by our DFT code, of the elements, the host and any competing phases, each relaxed within its symmetry and searched for lower magnetic states in small cells. Those phases were picked from lists of known and predicted crystals by earlier calculations and learned potentials' estimates, so one may have been missed. Unmeasured cells that seem to be only the host with a little of the guest weren't counted."], "on HSE06": ["Our DFT code then relaxed the perfect cell and eleven of the defect's structures in HSE06, on the same lattice. The perfect cell's atoms moved by up to 0.02 Å, which gained 0.05 eV, and the defect's structures were given the same moves beforehand. The valence-band top and the gap of 5.53 eV are HSE06's by our DFT code for the crystal's own cell, whose atoms were relaxed likewise, but on a k-mesh and with its symmetry kept. That widened the gap by 0.03 eV.", "At each structure's end our DFT code searched for a lower electronic state, with the net spin free. The atoms were held in that search, so it can miss a state that is lower only once they have moved. For the states that count it found none more than 0.03 eV lower.", "At a charge of +4 the defect was also relaxed from the structure and spin that it has in DD-RSH-CAM, which gave the state that counts, whose gain on relaxing is from there. At a charge of 0 the defect was also relaxed from the structure and spin that it has in DD-RSH-CAM, which gave no clearly lower state that it holds tightly. At a charge of −2 the defect was also relaxed from the structure and spin that it has in DD-RSH-CAM, which gave no clearly lower state that it holds tightly.", "With r²SCAN, VASP also relaxed the states that are stable or nearly so in a larger supercell, of 192 atoms whose images lie 14.4 Å apart, and corrected them likewise. That changed their energies by +0.41 eV at +4, +0.20 eV at +3, +0.08 eV at +2, 0.00 eV at +1, −0.01 eV at 0, −0.01 eV at −1 and −0.02 eV at −2. HSE06 wasn't run in that cell, and its energies at those charges are given the same changes. A still larger cell might move a level by up to as much again, either way. Any other charge takes the change of the nearest one that was repeated.", "As the Fermi level rises through the gap, the defect's charge goes from +4 to +3, then +2, then +1, then 0, then −2. (+4/+3) lies 0.61 eV above the valence-band top and 4.92 eV below the conduction-band bottom. (+3/+2) lies 0.85 eV above the valence-band top and 4.68 eV below the conduction-band bottom. (+2/+1) lies 2.87 eV above the valence-band top and 2.66 eV below the conduction-band bottom. (+1/0) lies 4.33 eV above the valence-band top and 1.19 eV below the conduction-band bottom. (0/−2) lies 4.72 eV above the valence-band top and 0.81 eV below the conduction-band bottom. It takes more than one electron at once (negative U), and there the charge −1 lies 0.19 eV higher.", "Counting from the valence-band top, the study from r²SCAN's energies, in HSE06's gap of 5.50 eV on r²SCAN's structure, has (+4/+3) at 0.82 eV; (+3/+2) at 1.21 eV; (+2/+1) at 2.52 eV; (+1/0) at 3.80 eV; (0/−2) at 4.60 eV.", "At a charge of +2, with two unpaired electrons and 79% of the atoms' spin on one Ni, it has 6 O at 1.91 to 2.12 Å. At a charge of +3, with one unpaired electron and 73% of the atoms' spin on one Ni, it has 6 O at 1.80 to 2.10 Å. At a charge of +1, with one unpaired electron and 80% of the atoms' spin on one Ni, it has 5 O at 1.92 to 2.18 Å. At a charge of +4, it has 6 O at 1.82 to 1.88 Å, and one O atom has moved 0.9 Å towards it. At a charge of 0, it has 4 O at 1.83 to 2.19 Å.", "The defect's own relaxation in HSE06 gained 0.09 eV at +4, 0.05 eV at +3, 0.03 eV at +2, 0.03 eV at +1, 0.04 eV at 0, 0.11 eV at −1 and 0.02 eV at −2.", "At a charge of +1 the defect can capture a hole from the valence-band top, which frees 2.87 eV. The atoms then move, by 4.5 amu^½ Å in mass-weighted distance, and give 1.36 eV to phonons, so the emission peaks at 1.51 eV. Of that relaxation, 0.36 eV is the correction for the cell's size, mostly for the ions' polarisation beyond it. The motion and its forces are only those within the cell. By the forces that set off that motion, the phonons' mean energy is 55 meV, and so the Huang–Rhys factor is 25. That makes the band 0.64 eV wide at half its height in the cold, and 0.73 eV at 300 K. The two states' parabolas cross 0.42 eV up, which is the classical barrier to capture without light. Any error in HSE06's gap passes into these energies. Stiff modes rule the phonons' mean energy, so the Huang–Rhys factor is a lower bound. This isn't the light of a transition within Ni's own d or f shells, which wasn't calculated. This hybrid's light, as it's calculated here, wasn't checked against measurement.", "At a charge of +4 at least one starting structure didn't settle, or moved atoms too far out for this cell, and is left out. Where Ni has a partly filled d or f shell, its levels are less sure, since its starting structures and spins come from semilocal functionals, and a hybrid too can misplace such a shell.", "HSE06 often makes so wide a gap too narrow, by a few tenths of an eV or, in the widest, by over 2 eV, so levels may lie further from one edge or both than is given, and one just inside the true gap may be missed."], "on DD-RSH-CAM": ["Our DFT code then relaxed the perfect cell and eleven of the defect's structures in DD-RSH-CAM, on the same lattice. The perfect cell's atoms moved by up to 0.06 Å, which gained 0.20 eV, and the defect's structures were given the same moves beforehand. The valence-band top and the gap of 6.48 eV are DD-RSH-CAM's by our DFT code for the crystal's own cell, whose atoms were relaxed likewise, but on a k-mesh and with its symmetry kept. That widened the gap by 0.08 eV. DD-RSH-CAM's share of exact exchange falls from 100% at short range to 20% at long range, which is the inverse of the crystal's electronic permittivity, and is half way between at 0.3 Å. Where a band edge is made of d levels whose shell isn't full, DD-RSH-CAM's gap can be far too wide: by 1 to 3 eV in the monoxides from MnO to NiO (Liu et al., 2020, J. Phys.: Condens. Matter 32, 015502). In our tests it is 0.7 eV too wide in TiO₂, whose shell is empty, and in LiCoO₂, whose cobalt has no moment, it is 6.5 eV where HSE06 gives 4.2.", "At each structure's end our DFT code searched for a lower electronic state, with the net spin free. The atoms were held in that search, so it can miss a state that is lower only once they have moved. At a charge of +4 the state that counts is that search's, with opposed moments and no net spin, and lies 0.05 eV below the state with no net spin from which the search began, which is part of its gain on relaxing. At a charge of 0 the state that counts is that search's, with opposed moments and no net spin, and lies 0.67 eV below the state with no net spin from which the search began, which is part of its gain on relaxing. At a charge of −2 the state that counts is that search's, with opposed moments and no net spin, and lies 0.31 eV below the state with no net spin from which the search began, which is part of its gain on relaxing.", "At a charge of +4 the defect was also relaxed from the structure and spin that it has in HSE06, which gave no clearly lower state that it holds tightly. At a charge of 0 the defect was also relaxed from the structure and spin that it has in HSE06, which gave no clearly lower state that it holds tightly. At a charge of −2 the defect was also relaxed from the structure and spin that it has in HSE06, which gave no clearly lower state that it holds tightly.", "With r²SCAN, VASP also relaxed the states that are stable or nearly so in a larger supercell, of 192 atoms whose images lie 14.4 Å apart, and corrected them likewise. That changed their energies by +0.41 eV at +4, +0.20 eV at +3, +0.08 eV at +2, 0.00 eV at +1, −0.01 eV at 0, −0.01 eV at −1 and −0.02 eV at −2. DD-RSH-CAM wasn't run in that cell, and its energies at those charges are given the same changes. A still larger cell might move a level by up to as much again, either way. Any other charge takes the change of the nearest one that was repeated.", "As the Fermi level rises through the gap, the defect's charge goes from +4 to +3, then +2, then +1, then −1, then −2. (+4/+3) lies 0.51 eV above the valence-band top and 5.97 eV below the conduction-band bottom. (+3/+2) lies 0.68 eV above the valence-band top and 5.80 eV below the conduction-band bottom. (+2/+1) lies 4.73 eV above the valence-band top and 1.75 eV below the conduction-band bottom. (+1/−1) lies 5.45 eV above the valence-band top and 1.02 eV below the conduction-band bottom. It takes more than one electron at once, but there the charge 0 lies 0.04 eV higher, so near that a negative U isn't shown. (−1/−2) lies 5.86 eV above the valence-band top and 0.61 eV below the conduction-band bottom.", "Counting from the valence-band top, the study from r²SCAN's energies, in HSE06's gap of 5.5 eV, has (+4/+3) at 0.82 eV; (+3/+2) at 1.21 eV; (+2/+1) at 2.52 eV; (+1/0) at 3.80 eV; (0/−2) at 4.60 eV. That puts (+4/+3) 4.67 eV, (+3/+2) 4.28 eV, (+2/+1) 2.98 eV, (+1/0) 1.70 eV and (0/−2) 0.90 eV below HSE06's conduction-band bottom.", "At a charge of +2, with two unpaired electrons and 85% of the atoms' spin on one Ni, it has 6 O at 1.93 to 2.06 Å. At a charge of +3, with one unpaired electron and 71% of the atoms' spin on one Ni, it has 6 O at 1.81 to 2.10 Å. At a charge of +1, with one unpaired electron and 83% of the atoms' spin on one Ni, it has 5 O at 1.94 to 2.21 Å. At a charge of +4, it has 6 O at 1.83 to 1.89 Å, and one O atom has moved 0.8 Å towards it. At a charge of −1, with one unpaired electron and 83% of the atoms' spin on one Ni, it has 4 O at 1.98 to 2.15 Å.", "The defect's own relaxation in DD-RSH-CAM gained 0.42 eV at +4, 0.18 eV at +3, 0.14 eV at +2, 0.09 eV at +1, 0.86 eV at 0, 0.38 eV at −1 and 0.39 eV at −2.", "At a charge of +1 the defect can capture a hole from the valence-band top, which frees 4.73 eV. The atoms then move, by 5.2 amu^½ Å in mass-weighted distance, and give 1.71 eV to phonons, so the emission peaks at 3.02 eV. Of that relaxation, 0.40 eV is the correction for the cell's size, mostly for the ions' polarisation beyond it. The motion and its forces are only those within the cell. By the forces that set off that motion, the phonons' mean energy is 55 meV, and so the Huang–Rhys factor is 31. That makes the band 0.72 eV wide at half its height in the cold, and 0.81 eV at 300 K. The two states' parabolas cross 1.3 eV up, which is the classical barrier to capture without light. Any error in DD-RSH-CAM's gap passes into these energies. Stiff modes rule the phonons' mean energy, so the Huang–Rhys factor is a lower bound. This isn't the light of a transition within Ni's own d or f shells, which wasn't calculated. This hybrid's light, as it's calculated here, wasn't checked against measurement.", "At a charge of +4 at least one starting structure didn't settle, or moved atoms too far out for this cell, and is left out. Where Ni has a partly filled d or f shell, its levels are less sure, since its starting structures and spins come from semilocal functionals, and a hybrid too can misplace such a shell.", "The charge +3 is stable by only 0.09 eV, which is within this method's error, so it may not be stable at all."]}, "run_times": ["HSE06 single point, with a search for lower states, in our DFT code (96 atoms): 15 s on one H200.", "HSE06 relaxation, with a search for lower states, in our DFT code (96 atoms): 14 s on one H200.", "HSE06 band edges of the host in our DFT code (12 atoms): 16 s on 16 vCPUs (AMD EPYC).", "HSE06 relaxation of the host's own cell in our DFT code (12 atoms): 37 s on 8 vCPUs (AMD EPYC).", "HSE06 band edges of the host in our DFT code (12 atoms): 73 s on 8 vCPUs (Intel Xeon).", "HSE06 relaxation, with a search for lower states, in our DFT code, 12 runs (97 atoms): 987 to 7,664 s each on 8 vCPUs (AMD EPYC, Intel Xeon).", "DD-RSH-CAM single point, with a search for lower states, in our DFT code (96 atoms): 26 s on one H200.", "DD-RSH-CAM relaxation, with a search for lower states, in our DFT code (96 atoms): 19 s on one H200.", "DD-RSH-CAM band edges of the host in our DFT code (12 atoms): 26 s on 16 vCPUs (AMD EPYC).", "DD-RSH-CAM relaxation of the host's own cell in our DFT code (12 atoms): 79 s on 8 vCPUs (AMD EPYC).", "DD-RSH-CAM band edges of the host in our DFT code (12 atoms): 36 s on 8 vCPUs (AMD EPYC).", "DD-RSH-CAM relaxation, with a search for lower states, in our DFT code, 13 runs (96 to 97 atoms): 1,257 to 14,265 s each on 8 vCPUs (AMD EPYC, Intel Xeon).", "HSE06 single point, with a search for lower states, in our DFT code (97 atoms): 567 s on 8 vCPUs (AMD EPYC).", "DD-RSH-CAM single point, with a search for lower states, in our DFT code (97 atoms): 1,120 s on 8 vCPUs (AMD EPYC).", "HSE06 single point of a reference in our DFT code (1 atoms): 104 s on 8 vCPUs (AMD EPYC).", "r²SCAN single point, with a search for lower states, in our DFT code, 7 runs (96 to 97 atoms): 73 to 346 s each on 8 vCPUs (AMD EPYC, Intel Xeon).", "r²SCAN single point of a reference in our DFT code (1 atoms): 5 s on 8 vCPUs (AMD EPYC).", "G₀W₀ of the host in our DFT code (12 atoms): 18 s on 16 vCPUs (AMD EPYC).", "G₀W₀ of a doped supercell in our DFT code, 3 runs (97 atoms): 125 to 284 s each on 16 vCPUs (Intel Xeon)."]}